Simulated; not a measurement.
{"formula": "RbYSe2", "space_group": "R-3m", "property": "relaxed structure and formation energy", "method": {"name": "r²SCAN+rVV10", "program": "dft"}, "notes": ["A learned potential took the relaxation's first steps, and DFT finished it. No distortion of lower symmetry was looked for, except any that an order of spins or orbitals brings, so the crystal may be unstable against one.", "The hull is built from a list of measured and predicted phases of these elements, in the same method. Most of those were relaxed by a learned potential and then loosely by DFT, which in a few left the potential's cell as it was.", "In our tests the cohesive energies of 22 transition metals missed by 0.4 eV per atom on average, and a compound carries its elements' errors in proportion.", "The formation energy is relative to bcc Rb, hcp Y (ferromagnetic in r²SCAN+rVV10, unlike the real metal; the moments lower that metal by about 40 meV per Y atom) and trigonal Se.", "The gap in r²SCAN+rVV10 is typically 20 to 30% too narrow, by our tests."], "caution": "Some of these results are doubtful; see the notes after them.", "structure": {"cell": {"a": 4.201, "c": 23.678}, "sites": [["Rb", "3a", 0, 0, 0], ["Y", "3b", 0, 0, 0.5], ["Se", "6c", 0, 0, 0.2326]], "relaxed_in": "r²SCAN+rVV10", "before_relaxation": {"source": "a calculated one, made by putting other elements into a structure from the Materials Project or the Crystallography Open Database and relaxing it with the learned potential PET-OMat", "space_group": "R-3m", "cell": {"a": 4.254, "c": 23.889}, "sites": [["Rb", "3a", 0, 0, 0], ["Y", "3b", 0, 0, 0.5], ["Se", "6c", 0, 0, 0.2318]]}}, "values": {"formation_energy_eV_per_atom": -2.043, "energy_above_hull_meV_per_atom": 0, "cohesive_energy_eV_per_atom": 4.69, "band_gap_eV": 2.28, "gap_is_direct": false, "least_direct_gap_eV": 3.07, "density_g_per_cm3": 4.57, "volume_Å3_per_atom": 30.16, "magnetic_order": "none", "dimensions_of_bonding": 3, "is_polar": false, "nearest_neighbours_Å": {"Y–Se": 2.88, "Rb–Se": 3.4}, "neighbours": {"Rb": "6 Se at 3.40 Å [RbSe₆ octahedron, angles 76 to 104°]", "Y": "6 Se at 2.88 Å [YSe₆ octahedron, angles 87 to 93°]", "Se": "3 Y at 2.88 Å and 3 Rb at 3.40 Å"}, "lowest_mixture_of_other_formulas": [{"formula": "RbY5Se8", "space_group": "C2/m", "share_of_atoms": 0.7, "formation_energy_eV_per_atom": -2.131, "structure_is_from": "Alexandria"}, {"formula": "Rb2Se", "space_group": "Pnma", "share_of_atoms": 0.3, "formation_energy_eV_per_atom": -1.264, "structure_is_by_analogy": true}], "energy_above_that_mixture_meV_per_atom": -172}, "notes_on_the_results": {"notes": ["Through its 6 Se, Y shares edges with 6 Y. That count leaves out Rb.", "The Rb₂Se in the mixture lies 3 meV per atom below a measured form, which is in space group Fm-3m (COD 1535077).", "Another structure of this formula, one built by analogy with a form of RbYTe₂, in space group P6_3/mmc, lies 1 meV per atom above the crystal, which counts as a tie, and has nearly the same volume.", "The relaxed crystal is itself among the listed phases, one built by analogy with a form of RbTbSe₂.", "No moments survive from a start with parallel spins.", "The band gap is indirect, from Γ to the zone-boundary point k = (0, 0.5, 1). The least direct gap lies at the zone-boundary point k = (0, 0.5, 1). Here k is in the reciprocal axes of the conventional cell."], "on_the_method": {"known_error": "On compounds with a large volume per atom in our tests, it missed measured formation enthalpies by 0.06 eV per atom and volumes by 1.7% on average. Its competing phases and elements may have used any of our builds. Put on one zero, their energies agreed within 0.13 meV per atom in nine of ten, but about one magnetic run in fifty ended in another state."}}, "run_times": {"relaxation_and_ground_state": ["The learned potential PET-MAD, first guess at the structure, which DFT may not use (4 atoms): 10 s on 4 vCPUs (Intel Xeon).", "r²SCAN+rVV10 single point, 2 runs (4 atoms): 4 s (100 k-points, spin-polarised) and 5 s (392 k-points) on 4 vCPUs (AMD EPYC).", "r²SCAN+rVV10 relaxation (4 atoms, 100 k-points, 5 steps): 8 s on 4 vCPUs (AMD EPYC).", "r²SCAN+rVV10 single point with band energies, 2 runs (4 atoms, 100 k-points): 3 s (bands at 19 k-points) and 4 s (bands at 68 k-points) on 4 vCPUs (AMD EPYC).", "Together these used 2.3 vCPU-minutes."]}}